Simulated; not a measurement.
{"formula": "CuGeON", "space_group": "Pmc2_1", "property": "Seebeck coefficient against doping and temperature", "of": {"carriers": "holes"}, "method": {"name": "Boltzmann equation at a constant relaxation time, on HSE06's bands with spin–orbit coupling, as our own script fitted them to its levels and r²SCAN's", "program": "The DFT code and BoltzTraP2 26.3.1", "known_error": "In our only tests with gaps over 1 eV in r²SCAN, on three oxides and TiCoSb, whose gaps reach 2.2 eV, it fell short of all 14 measured coefficients, typically by a third."}, "notes": ["BoltzTraP2 interpolated the bands from 278 k-points that symmetry leaves distinct, and misses further points near the edges by about 1 meV.", "Each mass is that of one parabolic band with as many holes and the same conductivity or Seebeck coefficient.", "While one sign of carrier conducts, the coefficient depends on how the relaxation time changes with energy, and not on its length. The second set of values has scattering in proportion to the density of states, which in doped crystals missed measurements by more, nearly always falling short, and sometimes had the wrong sign.", "The highest power factor is sought among the dopings of 10¹⁷ to 10²¹ per cm³ that give the coefficient the carriers' own sign, and leave the Fermi level within 0.5 eV of the gap.", "Doping only moves the Fermi level in the static crystal's bands, which is crude at 10²¹ per cm³. Phonon drag and polarons are left out, and whether the crystal can be so doped or so heated isn't calculated.", "The remaining notes are on the crystal's structure and ground state.", "r²SCAN puts Cu's and Ag's filled d levels too high, so such a compound's gap is typically 0.6 to 1.1 eV too narrow, and can close."], "caution": "Some of these results are doubtful; see the notes after them.", "structure": {"cell": {"a": 3.066, "b": 6.745, "c": 5.1}, "sites": [["Cu", "2a", 0, 0.0112, 0], ["Ge", "2b", 0.5, 0.3512, 0.3187], ["O", "2b", 0.5, 0.4207, 0.6531], ["N", "2a", 0, 0.2054, 0.2626]], "relaxed_in": "r²SCAN", "starting_structure": "a calculated one from the Open Quantum Materials Database"}, "values": {"net_doping_per_cm3": [1e+18, 1e+19, 1e+20, 1e+21], "seebeck_coefficient_microvolt_per_K": {"300 K": [564, 367, 178, 36], "600 K": [639, 441, 245, 71], "900 K": [680, 482, 285, 101]}, "seebeck_coefficient_with_scattering_by_density_of_states_microvolt_per_K": {"300 K": [514, 320, 148, 28], "600 K": [611, 414, 222, 55], "900 K": [656, 457, 262, 78]}, "seebeck_coefficient_by_axis_microvolt_per_K": {"a": {"300 K": [560, 363, 174, 31], "600 K": [633, 435, 238, 61], "900 K": [670, 472, 274, 87]}, "b": {"300 K": [498, 300, 102, 3], "600 K": [555, 357, 158, 32], "900 K": [600, 402, 206, 91]}, "c": {"300 K": [570, 372, 184, 39], "600 K": [645, 447, 251, 76], "900 K": [687, 489, 292, 109]}}, "conductivity_over_relaxation_time_1e18_per_ohm_m_s": {"300 K": [0.026, 0.25, 2.5, 21], "600 K": [0.024, 0.24, 2.4, 21], "900 K": [0.023, 0.23, 2.2, 20]}, "conductivity_over_relaxation_time_by_axis_1e18_per_ohm_m_s": {"a": {"300 K": [0.031, 0.31, 3.0, 23], "600 K": [0.028, 0.28, 2.7, 22], "900 K": [0.025, 0.25, 2.5, 21]}, "b": {"300 K": [0.0017, 0.016, 0.12, 0.17], "600 K": [0.00084, 0.0082, 0.068, 0.18], "900 K": [0.00054, 0.0053, 0.047, 0.2]}, "c": {"300 K": [0.044, 0.44, 4.4, 41], "600 K": [0.043, 0.43, 4.3, 40], "900 K": [0.042, 0.42, 4.2, 40]}}, "fermi_level_below_the_valence_band_top_eV": {"300 K": [-0.1, -0.04, 0.03, 0.22], "600 K": [-0.26, -0.14, -0.01, 0.21], "900 K": [-0.44, -0.26, -0.07, 0.2]}, "conductivity_mass_in_electron_masses": {"300 K": [1.1, 1.1, 1.1, 1.3], "600 K": [1.2, 1.2, 1.2, 1.3], "900 K": [1.2, 1.2, 1.3, 1.4]}, "seebeck_mass_in_electron_masses": {"300 K": [1.7, 1.7, 1.7, 1.2], "600 K": [1.5, 1.5, 1.5, 1.2], "900 K": [1.4, 1.4, 1.4, 1.2]}, "highest_power_factor_over_relaxation_time_1e10_W_per_m_K2_s": {"300 K": 8.1, "600 K": 17, "900 K": 25}, "doping_at_that_power_factor_per_cm3": {"300 K": 1e+20, "600 K": 3e+20, "900 K": 4e+20}, "seebeck_coefficient_at_that_power_factor_microvolt_per_K": {"300 K": 152, "600 K": 166, "900 K": 167}, "gap_of_these_bands_eV": 2.3}, "ground_state": {"method": "r²SCAN", "program": "dft", "energy_above_hull_meV_per_atom": 102, "magnetic_order": "none"}, "notes_on_the_results": {"notes": ["The bands are r²SCAN's, corrected by a fit to HSE06's own levels at 48 k-points. Near the edges the fit misses a point that is left out of it by about 1 meV, on average.", "The bands have a gap of 2.30 eV, against a gap of 1.17 eV in r²SCAN with spin–orbit coupling.", "Within 0.3 eV of their top, the valence bands have maxima at the zone-boundary point k = (0.5, 0, 0) (one valley). Here k is in the reciprocal axes of the conventional cell. Valleys with a barrier of under 15 meV between them count as one.", "The values without an axis are for grains of all orientations side by side. It can conduct under 5% as well along b as it does at best, so the coefficient there is of little use."]}, "run_times": {"this_property": ["r²SCAN+SOC single point with band energies, 4 runs (8 atoms, 96 k-points): from 13 s (bands at 84 k-points) to 17 s (bands at 118 k-points) on 16 vCPUs (AMD EPYC), summing to 63 s.", "r²SCAN+SOC single point with band energies, 2 runs (8 atoms, 96 k-points): 21 s (bands at 16 k-points) and 23 s (bands at 8 k-points) on 4 vCPUs (AMD EPYC).", "Gaussian-process model of a hybrid's correction to the bands, 3 runs: 1 to 2 s each on 4 vCPUs (AMD EPYC), summing to 5 s.", "HSE06+SOC single point with band energies, 2 runs (8 atoms, 54 k-points, light settings): 53 s (bands at 14 k-points) and 66 s (bands at 18 k-points) on 16 vCPUs (AMD EPYC).", "BoltzTraP2, band interpolation and Boltzmann transport (8 atoms, 8 bands, 278 irreducible k-points): 7 s on 4 vCPUs (AMD EPYC).", "BoltzTraP2, band interpolation and search for valleys (8 atoms, 8 bands, 278 irreducible k-points): 4 s on 4 vCPUs (AMD EPYC).", "Together these used 53 vCPU-minutes."]}}